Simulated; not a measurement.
{"formula": "Hf5FeSn3", "space_group": "P6_3/mcm", "property": "Bader charges", "method": {"name": "r²SCAN, with Bader's analysis of the density", "program": "our DFT code", "known_error": "In our tests on over 100 crystals, our DFT code's and VASP's mean charges of an element differed by 0.01 e in the median, and by about 0.3 e at most, in perchlorates, where our DFT code's match a calculation with all the electrons."}, "notes": ["Sites are numbered by element in the order of the structure's list, and are given only where an element's atoms differ by 0.05 e or more.", "A Bader charge is not an oxidation state: in a salt it's usually smaller, and in an alloy it also counts how the atoms share the space.", "Our own script averages the atoms' charges, and gives any maximum of the density on a bond between two like atoms of a non-metal or metalloid to those atoms.", "Electrons between the atoms, as in an electride, count as an atom's unless the density has a maximum there.", "The values leave out spin–orbit coupling.", "The remaining notes are on the crystal's structure and ground state.", "r²SCAN puts the magnetic metals Cr, Fe and Co too low in energy beside many of their compounds, so one that has been made can seem unstable, most of all where that element is among its competing phases.", "r²SCAN can give a metal moments that are too large, or that the real one lacks, and can choose the wrong order."], "values": {"mean_charges_e": {"Hf": 1.13, "Fe": -1.17, "Sn": -1.49}, "charges_of_unlike_sites_e": {"Hf1": 0.94, "Hf2": 1.25}, "mean_basin_volumes_Å3": {"Hf": 16.6, "Fe": 18.0, "Sn": 27.7}}, "structure": {"cell": {"a": 8.571, "c": 5.783}, "sites": [["Hf", "4d", "1/3", "2/3", 0], ["Hf", "6g", 0.2568, 0, 0.25], ["Fe", "2b", 0, 0, 0], ["Sn", "6g", 0.6101, 0, 0.25]], "relaxed_in": "r²SCAN", "starting_structure": "a calculated one from the Open Quantum Materials Database"}, "ground_state": {"method": "r²SCAN", "program": "our DFT code", "energy_above_hull_meV_per_atom": 34, "magnetic_order": "ferromagnetic"}, "run_times": {"this_property": ["Our DFT code, r²SCAN single point with Bader charges (18 atoms, 324 k-points, spin-polarised): 2.8 min on 16 vCPUs (Intel Xeon)."]}}